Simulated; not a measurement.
{"material": "P-3m1 La₂O₃(0001) on Fm-3m CoSi₂(111)", "what": "A dielectric film's permittivity, and the inverse capacitance of its ideal interface, calculated in r²SCAN+rVV10", "check_against_measurements": "The interface capacitance from this method failed its check against measurements, so it is only an ideal, abrupt interface's and shouldn't be taken for a real device's. On six measured capacitors it did worse than guessing, being about 60 m²/F too low for two of amorphous Al₂O₃, for which sapphire stood in, and from 7 too low to 9 too high for the others. The permittivities were far better than guessing, but also missed the bars that were set beforehand: the static one through a few crystals with soft modes, and the electronic one narrowly.", "cell": {"method": "Both lattices are from r²SCAN+rVV10 in VASP, and the electrode is strained to fit the film. This is the pair's smallest fit, whose faces needn't be those that would grow. The learned potential PET-MAD, with D3's dispersion, relaxed 32 placings and chose the endings and how the two lie. r²SCAN+rVV10 in our DFT code then relaxed the stack to 0.01 eV/Å, within any symmetry that it nearly had, and with the electrode's last 3 Å held where that potential left it. The DFT runs have no spin. It wasn't searched for unstable modes, and nothing tests whether the two would react.", "film": {"bulk_lattice_lengths_A": [3.924, 3.924, 6.077], "atoms": 20, "thickness_between_outer_atoms_A": 22.4, "plane_at_the_interface_before_relaxing": "1 O"}, "electrode": {"bulk_lattice_lengths_A": [5.308, 5.308, 5.308], "atoms": 12, "thickness_between_outer_atoms_A": 9.8, "plane_at_the_interface_before_relaxing": "1 Si", "strain_in_the_plane": "+4.5% and +4.5%"}, "shortest_distance_across": "1.77 Å, from the electrode's Si to the film's O"}, "with_frozen_ions": {"method": "r²SCAN+rVV10, with electrons and then holes drawn in by a charged sheet over the film. The ions are frozen.", "program": "our DFT code", "no_value": "The gate changed the filling of the film's own levels by more than our limit, which is 2% of the added carriers, with both electrons and holes. That says nothing of a real stack's leakage, since this functional's gaps are too narrow and the levels may belong to the film's cut faces."}, "bulk_crystal": {"method": "The dielectric response of the film's bulk crystal in r²SCAN+rVV10, along the film's normal, at 0 K and in a fixed cell", "program": "our DFT code", "known_error": "Against measurements, the electronic value was 5% too high on average (41 crystals). The static one was a median of 5% off (43), but up to 60% too high where a mode is soft, and over three times too high in rutile.", "pressure_at_this_lattice_GPa": 0.3, "static_permittivity": 24.9, "electronic_permittivity": 4.42}, "structure": {"about": "As relaxed above. The first 20 atoms are the film's.", "cell_in_the_plane_A": [[3.924, 0.0], [-1.962, 3.398]], "symbols": "O La O La O O La O La O O La O La O O La O La O Si Co Si Si Co Si Si Co Si Si Co Si", "positions_A": "0.14 2.19 40.05; 2.11 1.05 39.45; 0.14 -0.08 37.94; 0.15 2.18 36.46; 2.11 1.05 35.80; 0.14 2.19 34.02; 2.11 1.05 33.36; 0.14 -0.08 31.86; 0.14 2.19 30.37; 2.11 1.05 29.71; 0.14 2.19 27.93; 2.10 1.05 27.27; 0.14 -0.08 25.78; 0.14 2.19 24.29; 2.10 1.05 23.63; 0.14 2.19 21.85; 2.10 1.06 21.19; -1.82 3.32 19.67; 0.13 2.19 18.21; 2.10 1.06 17.61; -1.17 2.94 6.00; 0.80 1.81 6.57; 2.76 0.68 7.24; 0.79 1.81 8.85; 2.76 0.68 9.56; -1.16 2.94 10.24; 2.80 0.65 11.79; -1.09 2.90 12.61; 0.84 1.79 13.05; -1.83 3.33 14.76; 0.11 2.20 15.18; 2.09 1.06 15.84"}, "run_times": ["structure search with the learned potential PET-MAD and D3 (32 atoms): 69 s on 16 vCPUs (Intel Xeon).", "r²SCAN+rVV10 relaxation of the stack in our DFT code (32 atoms): 115 s on 16 vCPUs (AMD EPYC).", "r²SCAN+rVV10 gating of the stack with frozen ions in our DFT code, 2 runs (32 atoms): 130 to 133 s each on 16 vCPUs (AMD EPYC).", "r²SCAN+rVV10 dielectric response of the bulk crystal in our DFT code (5 atoms): 27 s on 16 vCPUs (AMD EPYC)."]}